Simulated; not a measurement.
{"formula": "AgBiMo4O14", "space_group": "I4", "property": "band gap under pressure", "method": {"name": "r²SCAN, from cells of slightly less and more volume with the shape and atoms relaxed, at 0 K", "program": "dft", "known_error": "In our tests of r²SCAN on nine mostly stiff crystals without moments, the gap's dE/d ln V was on average 1.0 eV from the measured one and its dE/dP 7 meV per GPa, though a soft crystal's error per GPa can be many times that."}, "notes": ["The slopes leave out spin–orbit coupling, which can change them.", "The remaining notes are on the crystal's structure and ground state.", "r²SCAN puts Cu's and Ag's filled d levels too high, so such a compound's gap is typically 0.8 to 1.5 eV too narrow, and can close.", "With spin–orbit coupling a gap in r²SCAN is usually too narrow, so it needn't be nearer the real one than the gap without."], "caution": "Some of these results are doubtful; see the notes after them.", "structure": {"cell": {"a": 8.939, "c": 8.26}, "sites": [["Ag", "2a", 0, 0, 0.0025], ["Bi", "2a", 0, 0, 0.4089], ["Mo", "8c", 0.1226, 0.3333, 0.7178], ["O", "4b", 0, 0.5, 0.1828], ["O", "8c", 0.0656, 0.2449, 0.8917], ["O", "8c", 0.1039, 0.2095, 0.5556], ["O", "8c", 0.1097, 0.8091, 0.2365]], "relaxed_in": "r²SCAN", "starting_structure": "a calculated one from the Open Quantum Materials Database"}, "values": {"gap_slope_with_pressure_meV_per_GPa": -60.2, "gap_slope_with_log_volume_eV": 3.29, "least_direct_gap_slope_with_log_volume_eV": 3.23, "hydrostatic_bulk_modulus_GPa": 54.6}, "ground_state": {"method": "r²SCAN", "program": "dft", "energy_above_hull_meV_per_atom": 45, "band_gap_eV": 2.82, "band_gap_with_spin_orbit_eV": 2.49, "magnetic_order": "none"}, "notes_on_the_results": {"notes": ["With 2% less and more volume (steps of 0.02 in ln V), and the shape and atoms relaxed, the pressure changes by +1.15 and −1.03 GPa, which is a bulk modulus of 54.6 GPa. Each 1% of volume changes a by 0.13% and c by 0.73%.", "The r²SCAN gap changes by −68 meV when squeezed and by +64 meV when stretched, so dE/d ln V is 3.29 eV and dE/dP is −60.2 meV per GPa.", "The least direct gap changes by −67 meV when squeezed and by +62 meV when stretched, so its dE/d ln V is 3.23 eV and its dE/dP is −59.1 meV per GPa.", "Its elastic constants didn't settle whether the structure is mechanically stable, and these results are for it with its symmetry kept."]}, "run_times": {"this_property": ["r²SCAN relaxation in a fixed cell, 5 runs (20 atoms, 108 k-points): from 17 s (2 steps) to 37 s (7 steps) on 16 vCPUs (AMD EPYC), summing to 2.3 min.", "r²SCAN single point with band energies, 3 runs (20 atoms, 3×3×3 k-mesh, bands at 18 k-points): 17 to 21 s each on 4 vCPUs (AMD EPYC), summing to 56 s.", "Together these used 40 vCPU-minutes."]}}